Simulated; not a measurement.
{"formula": "Ca2LaNi4In2", "space_group": "C2/m", "property": "orbital make-up of the electronic states", "method": {"name": "r²SCAN, with Löwdin's projections of the states", "program": "our DFT code", "known_error": "In our tests on 61 crystals, our DFT code and VASP agreed within 0.05 eV on a centre and 1 point on a share nine times in ten, but another choice of orbitals often changes a share by 10 to 60% of itself, and typically moves a centre by 0.1 eV, or by 0.3 for an early metal's d and 0.7 for a metal's p."}, "notes": ["Our DFT code projects the states on free atoms' orbitals, made orthogonal by Löwdin's method, and our own script averages over energy, so counts and shares are approximate.", "A shell's centre is the mean energy of the middle 80% of its filled states, over all its element's atoms, and its marks are the means around their 10% and 90% points. Its count includes its share of the bonds, so a formally empty shell has one too.", "Energies are from the Fermi level, and states are counted down to −12 eV, or −17 for La 5d, In 5s and In 5p. A shell may have gaps between its marks, so its centre is a mean and needn't be a level. Weight in a distant band can pull a mark far out, and the centre too.", "Densities of states are of both spins, and are converged to about 5%, except beside narrow peaks and in dips. Those at the Fermi level are averaged over about 0.1 eV, so beside a steep edge they take in its tail.", "The rest of the states lies in shells that aren't named, such as most elements' outer s, or in no orbital, as between the atoms. Most metals' empty p shells aren't projected on, so their neighbours' counts and shares take in part of that weight.", "The empty d shell of Ca is projected on for the shares, and not for the counts.", "The d shells of Ca and La are wide enough to take in part of the neighbours' states, so their weight in the filled states and at the Fermi level can be too high.", "The f shell of La is empty in the free atom, so its count is mixed in from other states, and its weight in the filled states and at the Fermi level depends much on the projection.", "These states are calculated without spin–orbit coupling, which would split In 5p."], "structure": {"cell": {"a": 10.064, "b": 4.379, "c": 8.434, "beta": 97.6}, "sites": [["Ca", "4i", 0.3687, 0, 0.6128], ["La", "2a", 0, 0, 0], ["Ni", "4i", 0.0754, 0, 0.6295], ["Ni", "4i", 0.2547, 0, 0.9192], ["In", "4i", 0.325, 0, 0.2276]], "relaxed_in": "r²SCAN", "starting_structure": "a calculated one from the Open Quantum Materials Database"}, "values": {"filled_shells": {"La 5d": {"electrons_per_atom": 2.2, "centre_eV": -2.35, "lower_mark_eV": -5.5, "upper_mark_eV": -0.3}, "La 4f": {"electrons_per_atom": 0.2, "centre_eV": -1.6, "lower_mark_eV": -3.1, "upper_mark_eV": -0.3}, "Ni 3d": {"electrons_per_atom": 9.0, "centre_eV": -1.59, "lower_mark_eV": -2.5, "upper_mark_eV": -0.7}, "In 5s": {"electrons_per_atom": 1.4, "centre_eV": -6.1, "lower_mark_eV": -7.4, "upper_mark_eV": -2.4}, "In 5p": {"electrons_per_atom": 2.7, "centre_eV": -2.41, "lower_mark_eV": -4.2, "upper_mark_eV": -0.4}}, "states_at_the_fermi_level_per_eV_per_atom": 0.61, "mean_states_per_eV_per_atom_in_ranges_from_the_fermi_level": {"−1.5 to 0 eV": 1.58, "−0.3 to 0 eV": 0.71, "0 to 0.3 eV": 0.59, "0 to 1.5 eV": 0.63}, "shares_at_the_fermi_level_percent": {"Ni 3d": 41, "In 5p": 22, "La 5d": 12, "Ca 3d": 10, "In 5s": 1, "La 4f": 1, "the rest": 13}, "states_at_the_fermi_level_per_eV_per_atom_of_its_element": {"Ca 3d": 0.27, "La 5d": 0.64, "La 4f": 0.067, "Ni 3d": 0.56, "In 5s": 0.041, "In 5p": 0.6}}, "ground_state": {"method": "r²SCAN", "program": "our DFT code", "energy_above_hull_meV_per_atom": 95, "magnetic_order": "none"}, "notes_on_the_results": {"notes": ["Within 1.5 eV of the Fermi level the density of states, per eV and atom and averaged over about 0.1 eV, is highest (3.84) at −1.40 eV. It stays above half of that from −2.23 to −1.12 eV, which reaches beyond those 1.5 eV. Within 1.5 eV of the Fermi level it is lowest (0.55) at +0.70 eV."]}, "run_times": {"this_property": ["Our DFT code, r²SCAN single point with density of states, 2 runs (9 atoms, 405 k-points, 2,048-point k-mesh for the density of states): 61 to 66 s each on 16 vCPUs (Intel Xeon).", "Of these, the runs added for the analysis of the shells (methods run: r²SCAN) used 16 vCPU-minutes.", "Of these, the runs added for the analysis of the Fermi level (methods run: r²SCAN) used 18 vCPU-minutes.", "A calculation may also rest on runs that weren't added for it."]}}